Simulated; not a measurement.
{"formula": "BAs", "crystal": "BAs", "space_group": "F-43m", "property": "how much a point defect lowers the lattice thermal conductivity", "of": {"defect": "Si between the atoms", "charge": 0, "unpaired_electrons": 0, "masses_amu": {"Si": 28.1}, "1e20_per_cm3_as_percent_of_the_atoms": 0.14}, "series": ["Defects between the atoms in BAs, at a charge of 0, as scatterers of heat", "Si between the atoms in BAs, at each charge, as a scatterer of heat", "Si between the atoms in different crystals, at a charge of 0, as a scatterer of heat"], "method": {"programs": "VASP 6.6.1 for the forces, phono3py 4.13 for three-phonon scattering and the Boltzmann equation, FourPhonon 1.3 for four-phonon scattering, and our own scripts for the sum over the three lowest branches, isotope scattering (by Tamura's formula), relaxations, force constants and T-matrix", "steps": ["The defect's spin and starting structure were taken from a separate search of ours in VASP, among several structures. ", "It was relaxed in r²SCAN in supercells of 64 and 216 sites, and from r²SCAN's structure in HSE06 and in PBEsol in 64, each at that method's own lattice constants. Since one k-point can distort a defect in the small supercell, r²SCAN relaxed it there with 4 symmetric ones, and the force that one alone then leaves was taken out of the other two methods' relaxations. Its distances and stretching constants are given for the large supercell in r²SCAN, and for the small one in the other two.", "In each of those, force constants were calculated for the guest and its first neighbours, and for any far-moved or spin-bearing atoms and their neighbours, by moves of ±0.02 Å, with symmetry used for equivalent atoms. HSE06 and PBEsol take the change from the small supercell to the large one from r²SCAN. Further out, to about 9 Å, the change in the force constants comes from the defect's strain and the pure crystal's third-order constants.", "Each phonon's rate of scattering is the T-matrix's, which holds to all orders for one defect in an endless crystal (after Mingo and others, 2010). It's averaged over the defect's orientations, multiplied by the concentration, and added to the phonon's other rates. A rate that is given for a frequency is a weighted mean over the phonons within about 12% of it, each scaled to it as the fourth power (or within about 20% and as the square, for the pure crystal's). So near a sharp resonance it can be far from the rate at that very frequency. Mass and bonds interfere, so their separate parts don't add up to the whole. A resonance here is a frequency at which one scattering channel's phase shift rises through an odd multiple of π/2, where that channel scatters as strongly as it can. It may be sharp or very broad, and is counted only if the shift goes on by at least 0.1π before it falls back. The shifts are found with the crystal's spectrum smoothed over about 0.2% of its highest frequency, so a resonance that needs a sharper feature of that spectrum, such as a flat band's edge, isn't counted. In 200 tests on coarser grids of frequencies and wavevectors, 96% gave the same result within 3%. In the others the lowest resonance moved by up to 60%, or was found on only one grid.", "The pure crystal was relaxed in each method, at 0 K and with no thermal expansion. HSE06's was relaxed in r²SCAN with the hybrid's change in the forces and stress added, as found in a supercell of 64 atoms.", "Its harmonic force constants come from moving each atom by ±0.02 Å, in r²SCAN in a supercell of 216 atoms. HSE06's and PBEsol's are those, plus the method's own difference from r²SCAN in 64 atoms. Each supercell has one k-point, away from Γ, and a cutoff of 420 eV. The dipoles' long-range part has VASP's Born charges in PBEsol, and the electronic permittivity in r²SCAN from our DFT code.", "Its third- and fourth-order constants were fitted to the forces in small, randomly shaken supercells, in r²SCAN and in PBEsol. HSE06 has no fit of its own. It takes r²SCAN's, with the third order multiplied by 1.04, the ratio of the two methods' cubic forces in one shaken supercell.", "The conductivity is the lattice's alone, with three-phonon, four-phonon and natural isotope scattering, and is a mean over directions unless one is named. Relaxation times were summed over a mesh of 29,791 wavevectors, except in the three lowest branches, which our own script summed over 6,000 distinct ones that crowd towards Γ. There the three- and four-phonon rates are interpolated, with the three-phonon ones near Γ calculated on meshes two and four times as fine. For longer waves than were calculated, both are taken to fall as the square of the frequency. What the full solution of the Boltzmann equation adds to the relaxation times' result was taken from a mesh of 9,261 wavevectors, and the tunnelling between branches was added."], "known_error": "This method missed our pass mark against measurements at 300 K. For 11 impurities that give few free carriers, r²SCAN's added thermal resistivity is typically off by a factor of 1.6, either way, where the mark was 1.5. The worst three are off by 2.5 to 3, and the conductivity itself typically by 22%. Of 21 pairs of their samples that differ clearly, 15 are in the right order. A twelfth impurity gave no result. No interstitial is in that check. The change in the force constants is cut off beyond the nearest atoms, in every method alike. Against r²SCAN's own forces for a frozen sound wave, on ten dopants, that put the bonds' part of the scattering off by about 10% in the middle of the acoustic band, and by a typical factor of 1.5 (2.7 at worst) at the lowest frequencies tested, either way. Against published calculations of 12 defects, r²SCAN's added resistivity is within 40% for nine. For three shallow dopants it's about two to four times smaller than theirs, which we haven't explained."}, "structure": {"host": {"sites_in_r²SCAN": [["B", "4a", 0.0, 0.0, 0.0], ["As", "4c", 0.25, 0.25, 0.25]], "starting_structure": "a measured one from the Crystallography Open Database"}, "the_guest's_place_in_r²SCAN_as_fractions_of_the_cell": [0.457, 0.755, 0.745], "nearby_atoms_in_r²SCAN_in_Å_from_the_guest_with_x_along_a_and_y_in_the_plane_of_a_and_b": [["Si", 0.0, 0.0, 0.0], ["B", 0.44, 1.3, -1.3], ["B", 0.55, -1.31, 1.31], ["As", -2.03, -0.41, 0.41], ["As", 1.51, 2.45, 0.03], ["As", 1.51, -0.02, -2.45], ["As", 1.54, -0.02, 2.51], ["As", 1.55, -2.51, 0.02], ["B", -2.46, 1.31, 1.32], ["B", -2.46, -1.32, -1.31], ["B", 2.66, 1.19, 1.24], ["B", 2.66, -1.24, -1.19], ["As", -0.98, 2.35, -2.35], ["As", -0.97, -2.36, 2.36], ["As", -1.0, 2.35, 2.39], ["As", -1.0, -2.39, -2.35]]}, "notes": {"on all the methods": ["These values are for this defect alone, spread at random, with no clusters or precipitates. The higher concentrations may be far more than the crystal can dissolve.", "Spin–orbit coupling is left out.", "In r²SCAN, the added resistivity at 1e20 per cm³ changes by 6.7% without the finest mesh of wavevectors, by relaxation times.", "In the small supercell, one k-point leaves a force of up to 0.28 eV/Å in r²SCAN on the structure that was relaxed with several. So the defect feels its periodic images strongly there, and the other methods' differences from r²SCAN are less sure.", "The pure crystal's own force constants and scattering rates were calculated once beforehand, in 80 core-hours, which the runs below leave out."], "on r²SCAN": ["Its own relaxation had first stopped on a saddle point, as its force constants showed. Pushed off that and relaxed again, it ended 0.358 eV lower, and that is the structure used.", "So only the large supercell's force constants are used."]}, "run_times": ["r²SCAN relaxation in VASP, 4 runs (65 to 217 atoms): 346 to 1,624 s each on 32 vCPUs (AMD EPYC, Intel Xeon).", "r²SCAN relaxation in VASP (65 atoms): 43 s on 16 vCPUs (AMD EPYC).", "r²SCAN force constants in VASP (65 atoms): 1,420 s on 16 vCPUs (AMD EPYC).", "the change in the force constants, and the supercell's stability, 6 runs: 1 to 2 s each on 4 vCPUs (AMD EPYC, Intel Xeon).", "r²SCAN force constants in VASP, 12 runs (217 atoms): 494 to 1,604 s each on 32 vCPUs (AMD EPYC, Intel Xeon).", "the T-matrix, and the Boltzmann equation in phono3py: 339 s on 16 vCPUs (AMD EPYC).", "the scattering's phase shifts, for any resonances: 63 s on 16 vCPUs (AMD EPYC).", "HSE06 relaxation in VASP (65 atoms): 250 s on 16 vCPUs (Intel Xeon).", "HSE06 force constants in VASP, 2 runs (65 atoms): 446 to 2,078 s each on 16 vCPUs (AMD EPYC, Intel Xeon).", "PBEsol relaxation in VASP (65 atoms): 69 s on 16 vCPUs (Intel Xeon).", "PBEsol force constants in VASP (65 atoms): 512 s on 16 vCPUs (AMD EPYC)."]}